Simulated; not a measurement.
{"formula": "Ra2MnGe2O7", "space_group": "P-42_1m", "property": "orbital make-up of the electronic states", "method": {"name": "r²SCAN+U (U = 1.7 eV on Mn), with Löwdin's projections of the states", "program": "our DFT code", "known_error": "In our tests on eleven compounds of Cr to Ni, VASP's U, which acts on other orbitals than our DFT code's, gave the d states 1 to 9 points more of the valence edge, in one made the lowest empty state another band's, and moved the d states' centre up by up to 0.4 eV and the anion's p down by up to 0.6 in the five where those were compared, while another choice of orbitals often changes a share by 10 to 60% of itself."}, "notes": ["Our DFT code projects the states on free atoms' orbitals, made orthogonal by Löwdin's method, and our own script averages over energy, so counts and shares are approximate.", "A shell's centre is the mean energy of the middle 80% of its filled states, over all its element's atoms, and its marks are the means around their 10% and 90% points. Its count includes its share of the bonds, so a formally empty shell has one too.", "What a shell has below the lowest energy that is counted, as in the 2s bands of N, O and F, is left out, so its count can be short.", "Energies are from the valence-band top, and states are counted down to −12 eV, or −17 for Ge 4s. A shell may have gaps between its marks, so its centre is a mean and needn't be a level. Weight in a distant band can pull a mark far out, and the centre too.", "The U lowers the filled states of the shell that it acts on and raises the empty ones, so these figures depend on its size.", "The shares of the highest filled and the lowest empty state are means over any states that are degenerate with them. Those within 0.3 eV can differ, since a flatter band nearby can outweigh that state.", "The empty d shell of Ra is projected on for the shares, and not for the counts.", "The d shell of Ra is wide enough to take in part of the neighbours' states, so its weight in the filled states can be too high.", "The values leave out spin–orbit coupling.", "The remaining notes are on the crystal's structure and ground state.", "Nearly all the compounds of Ra from which the hull is built are copies of like elements' compounds, so a missing competing phase is likelier than usual.", "In our tests on oxides of divalent Mn or Ni, the gap in r²SCAN with a U was mostly too narrow, by up to 1.8 eV.", "r²SCAN+U can choose the wrong magnetic order, or give one to a crystal that really has none."], "caution": "Some of these results are doubtful; see the notes after them.", "values": {"filled_shells": {"Mn 3d": {"electrons_per_atom": 5.2, "centre_eV": -2.07, "lower_mark_eV": -4.4, "upper_mark_eV": -0.3}, "Ge 4s": {"electrons_per_atom": 0.5, "centre_eV": -7.67, "lower_mark_eV": -8.8, "upper_mark_eV": -6.1}, "Ge 4p": {"electrons_per_atom": 1.0, "centre_eV": -4.67, "lower_mark_eV": -6.7, "upper_mark_eV": -2.9}, "O 2p": {"electrons_per_atom": 5.2, "centre_eV": -3.06, "lower_mark_eV": -6.1, "upper_mark_eV": -1.5}}, "shares_within_0.3_eV_of_the_valence_band_top_percent": {"Mn 3d": 51, "O 2p": 43, "Ra 6d": 2, "Ge 4p": 1, "the rest": 4}, "shares_within_0.3_eV_of_the_conduction_band_bottom_percent": {"Ge 4s": 9, "O 2p": 8, "Ra 6d": 3, "Mn 3d": 2, "the rest": 77}, "shares_of_the_highest_filled_state_percent": {"Mn 3d": 50, "O 2p": 45, "Ra 6d": 1, "the rest": 4}, "shares_of_the_lowest_empty_state_percent": {"Ge 4s": 9, "O 2p": 6, "Ra 6d": 3, "Mn 3d": 2, "the rest": 81}}, "structure": {"cell": {"a": 8.624, "c": 5.659}, "sites": [["Ra", "4e", 0.1654, 0.6654, 0.4916], ["Mn", "2a", 0, 0, 0], ["Ge", "4e", 0.3619, 0.8619, 0.0402], ["O", "2c", 0, 0.5, 0.8476], ["O", "4e", 0.3617, 0.8617, 0.7352], ["O", "8f", 0.0775, 0.1911, 0.8164]], "relaxed_in": "r²SCAN+U (U = 1.7 eV on Mn)", "starting_structure": "a guess, made by putting other elements into another crystal's structure, with its cell estimated from like compounds, by learned potentials and a fit to DFT's volumes"}, "ground_state": {"method": "r²SCAN+U", "program": "our DFT code", "energy_above_hull_meV_per_atom": 0, "magnetic_order": "antiferromagnetic"}, "notes_on_the_results": {"notes": ["The rest of the states lies in shells that aren't named, such as most elements' outer s, or in no orbital, as between the atoms. At the conduction-band bottom it is so large that the named shells are a poor description. Most metals' empty p shells aren't projected on, so their neighbours' counts and shares take in part of that weight."]}, "run_times": {"this_property": ["Our DFT code, r²SCAN+U single point with density of states, 2 runs (24 atoms, 45 k-points, 490-point k-mesh for the density of states, spin-polarised): 3.9 to 5.8 min each on 16 vCPUs (Intel Xeon).", "Of these, the runs added for the analysis of the shells (methods run: r²SCAN+U) used 62 vCPU-minutes.", "Of these, the runs added for the analysis of the band edges (methods run: r²SCAN+U) used 93 vCPU-minutes.", "A calculation may also rest on runs that weren't added for it."]}}